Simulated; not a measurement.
{"formula": "PtS", "space_group": "P4_2/mmc", "property": "the gap and the moments in a hybrid functional", "method": {"name": "a hybrid functional, starting from the crystal as relaxed in r²SCAN", "program": "dft", "settings": {"hybrid": "B3LYP"}, "run_in": "B3LYP", "as_run": ["The DFT code calculated the crystal as relaxed in r²SCAN, with no atom moved, in B3LYP, which has 20% exact exchange at every range, with parameters fitted to molecules."], "in_general": "Bands and any moments are made self-consistent in the hybrid from the ground state's magnetic order, with atoms held and without spin–orbit coupling. The less a crystal screens, the more exact exchange it needs. In our tests against 125 nonmagnetic solids' measured gaps, HSE06 was mostly nearer where PBE0 gave under 5 eV, which averaged 0.5 too wide. PBE0 was nearer above. Beyond 6.5 eV both fell short. The DFT code gives the levels and the moments, and our own scripts find the band edges among them."}, "notes": ["The DFT code calculated the crystal as relaxed in r²SCAN, with no atom moved, in B3LYP, which has 20% exact exchange at every range, with parameters fitted to molecules."], "values": {"band_gap_by_B3LYP_in_eV": 2.03}, "structure": {"cell": {"a": 3.495, "c": 6.112}, "sites": [["Pt", "2c", 0, 0.5, 0], ["S", "2e", 0, 0, 0.25]], "relaxed_in": "r²SCAN", "starting_structure": "a measured one from the Crystallography Open Database"}, "notes_on_the_results": {"notes": ["Band gap (B3LYP): 2.03 eV, indirect, from M to a point near k = (0.26, 0, 0.5). The least direct gap is 2.06 eV, at M. r²SCAN's own gap is 0.79 eV, and direct. Here k is in the reciprocal axes of the conventional cell."]}, "run_times": {"this_calculation": ["B3LYP single point (4 atoms, 216 k-points): 6 s on 16 vCPUs (AMD EPYC).", "B3LYP single point with band energies (4 atoms, 216 k-points, bands at 3 k-points): 11 s on 16 vCPUs (AMD EPYC).", "Together these used 4.5 vCPU-minutes."]}}